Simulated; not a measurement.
{"formula": "Rb2CePd3F12", "space_group": "R-3m", "property": "orbital make-up of the electronic states", "method": {"name": "r²SCAN, with Löwdin's projections of the states", "program": "our DFT code", "known_error": "In our tests on 61 crystals, our DFT code and VASP agreed within 0.05 eV on a centre and 1 point on a share nine times in ten, but another choice of orbitals often changes a share by 10 to 60% of itself, and typically moves a centre by 0.1 eV, or by 0.3 for an early metal's d and 0.7 for a metal's p."}, "notes": ["Our DFT code projects the states on free atoms' orbitals, made orthogonal by Löwdin's method, and our own script averages over energy, so counts and shares are approximate.", "A shell's centre is the mean energy of the middle 80% of its filled states, over all its element's atoms, and its marks are the means around their 10% and 90% points. Its count includes its share of the bonds, so a formally empty shell has one too.", "What a shell has below the lowest energy that is counted, as in the 2s bands of N, O and F, is left out, so its count can be short.", "Energies are from the valence-band top, and states are counted down to −12 eV, or −17 for Rb 4p. A shell may have gaps between its marks, so its centre is a mean and needn't be a level. Weight in a distant band can pull a mark far out, and the centre too.", "The shares of the highest filled and the lowest empty state are means over any states that are degenerate with them. Those within 0.3 eV can differ, since a flatter band nearby can outweigh that state.", "The rest of the states lies in shells that aren't named, such as most elements' outer s, or in no orbital, as between the atoms. Most metals' empty p shells aren't projected on, so their neighbours' counts and shares take in part of that weight.", "The d shell of Ce is wide enough to take in part of the neighbours' states, so its weight in the filled states can be too high.", "These states are calculated without spin–orbit coupling, which would split Ce 4f and Rb 4p.", "The remaining notes are on the crystal's structure and ground state.", "In our tests on compounds of Rh, Ir, Pd, Pt or Au with oxygen or a halogen, the gap in r²SCAN was typically 30 to 50% narrower than HSE06's, which may itself be too wide."], "structure": {"cell": {"a": 6.64, "c": 24.83}, "sites": [["Rb", "6c", 0, 0, 0.3762], ["Ce", "3a", 0, 0, 0], ["Pd", "9d", 0.5, 0, 0.5], ["F", "18h", 0.1438, 0.8562, 0.2], ["F", "18h", 0.1591, 0.8409, 0.9542]], "relaxed_in": "r²SCAN", "starting_structure": "a calculated one from the Alexandria database"}, "values": {"filled_shells": {"Rb 4p": {"electrons_per_atom": 6.0, "centre_eV": -8.99, "lower_mark_eV": -9.1, "upper_mark_eV": -8.9}, "Ce 5d": {"electrons_per_atom": 1.2, "centre_eV": -3.59, "lower_mark_eV": -4.3, "upper_mark_eV": -3.4}, "Ce 4f": {"electrons_per_atom": 0.8, "centre_eV": -2.58, "lower_mark_eV": -3.0, "upper_mark_eV": -1.9}, "Pd 4d": {"electrons_per_atom": 8.4, "centre_eV": -1.64, "lower_mark_eV": -6.0, "upper_mark_eV": -0.3}, "F 2p": {"electrons_per_atom": 5.5, "centre_eV": -3.79, "lower_mark_eV": -6.2, "upper_mark_eV": -1.9}}, "shares_within_0.3_eV_of_the_valence_band_top_percent": {"Pd 4d": 78, "F 2p": 15, "the rest": 7}, "shares_within_0.3_eV_of_the_conduction_band_bottom_percent": {"Pd 4d": 65, "F 2p": 29, "the rest": 6}, "shares_of_the_highest_filled_state_percent": {"Pd 4d": 79, "F 2p": 14, "the rest": 6}, "shares_of_the_lowest_empty_state_percent": {"Pd 4d": 65, "F 2p": 28, "the rest": 6}}, "ground_state": {"method": "r²SCAN", "program": "our DFT code", "energy_above_hull_meV_per_atom": 108, "magnetic_order": "none"}, "notes_on_the_results": {"notes": ["The highest energy at which Rb 4p holds most of the states is −8.91 eV, and the next band begins 1.70 eV above that."]}, "run_times": {"this_property": ["Our DFT code, r²SCAN single point with density of states (18 atoms, 5×5×5 k-mesh, 10×10×10 k-mesh for the density of states): 39 s on 16 vCPUs (Intel Xeon)."]}}